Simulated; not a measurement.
{"what": "The least recoil energy that knocks Cu off a surface, as in sputtering and in the ion step of plasma atomic layer etching", "surface": "bare Cu(111), then modified (added H: 9 in the cell, or 13.7 per nm²)", "kick": "It's given to the Cu atom, along the outward normal.", "series": "Other records change the material, its ending, the modifier, its coverage, the kicked atoms or the angle.", "method": "Born–Oppenheimer molecular dynamics in plane-wave PAW DFT, with r²SCAN in VASP, a cutoff of 400 eV and no dipole correction. It has a shifted 2×2 mesh, Gaussian smearing of 0.2 eV, whose free energy it follows, and the PAW files Cu and H.", "search": "The kicked atoms are given one common velocity, and the rest start still, at 0 K. Velocity Verlet moves them on VASP's forces, with no thermostat and a time step that keeps each move under about 0.1 Å. As bonds stretch, the electrons are solved again from spin-polarised starts, and a lower state is taken. A trial near the threshold then goes back to about where that state became the lower. The energy that it still gains is added to the outward motion of the kicked atoms and their ligands. A trial ends once the leading atom has turned back, or has come clear, with whatever it carries, by 2.5 Å more than the covalent radii's sum and at least 4 Å, or by 0.8 Å less once it's over the whole slab and pulled by under 0.2 eV/Å. One that does neither in 1.6 ps or 700 steps, or that nears the slab's next image, counts as not leaving. One that is clear counts as leaving if it has energy to spare. That is its kinetic energy along the normal, less the binding that remains and the numerical drift of the total energy, of which a hot molecule, or one with atoms that weren't kicked, is charged only its rise's share. The binding comes from the slab and the fragment calculated apart, each neutral and as it stands. Kicks are tried until one that takes it off and one that doesn't lie within 6%. That assumes that a stronger kick never does less, which can fail where the atom runs into others or can take them with it. Where that seemed likely, a weaker kick was tried too.", "limits": "This is one site and one direction, and counts only the first flight. What leaves is taken to be neutral, and the electrons stay in their lowest state that was found. Their total spin is free to change, which a real flight may be too quick for, and would then cost more. There are no vibrations, which would spread the threshold, and no spin–orbit coupling, which would lower it for a heavy open-shell atom. It isn't the ion energy at which sputtering begins, since an ion passes on only part of its energy, and that has to be turned outwards.", "check_against_measurements": "Three thresholds in r²SCAN were checked against electron-beam damage. A threshold's largest part is the energy to free an atom, which was checked by 24 elements' cohesive energies, without zero-point or spin–orbit terms. In r²SCAN those are a mean of 0.36 eV (6%) off, and the differences between elements 0.51 eV (25%), of which 94% have the right sign. The three thresholds meet the marks that were set beforehand, but those differences miss theirs, of 20%, so a comparison between elemental solids is rough. Cu's own cohesive energy is 3.86 eV, 10.7% over the measured one (Kittel, 2005). Its bonds to other elements weren't checked.", "slab": "Cu₆₀H₉, over 66 Å². The slab was cut from the bulk crystal, with 5 atomic layers. The lowest 2 are held at the bulk's places. The modified layer is the lowest, in r²SCAN+rVV10 in our DFT code, of those that learned potentials proposed after 13,490 trial structures. A plasma leaves a layer that is less ordered, and often thicker. Its lattice is r²SCAN+rVV10's, from our DFT code. Its free atoms were relaxed in r²SCAN in VASP, to a largest force of 0.03 eV/Å.", "threshold_in_r²SCAN": {"eV": 5.5, "between_eV": [5.358, 5.653], "found": "where the spare energy vanishes, by interpolation", "the_Cu_leaves_just_above_it_as": "Cu", "ratio_to_the_frozen_removal_energy": 1.05}, "the_kicked_atoms": {"about": "In r²SCAN, before the kick. Bonds are judged by distance, up to 1.25 times the covalent radii's sum, but none is counted between a compound's cations, and only one for an H on a non-metal. Bader's charges scatter by about 0.1 e between like atoms.", "kicked_mass_Da": 63.5, "depth_of_the_Cu_under_the_highest_atom_Å": 0.79, "bonds_to_the_rest_Å": {"Cu–Cu": [2.52, 2.53, 2.53, 2.53, 2.53, 2.53, 2.67, 2.67, 2.67], "Cu–H": [1.74, 1.74, 1.74]}, "in_the_way": "Going straight, a kicked Cu would pass 1.55 Å from H 67. They're 1.74 Å apart at rest, and their covalent radii sum to 1.63.", "Bader_charges_e": {"the_kicked_Cu": 0.25, "mean_of_the_atoms_that_hold_it": {"Cu": 0.11, "H": -0.25}}}, "frozen_removal_energy": {"about": "The energy to take the kicked atoms far away with every atom frozen, theirs and the slab's, as single points on the r²SCAN structure. The slab and the free atoms are each neutral, and each the lowest that a few starting spins led to. The other methods start from r²SCAN's electronic states, and only rVV10 has long-range dispersion. Nothing relaxes, so it's more than a desorption energy.", "eV": {"r²SCAN": 5.24, "r²SCAN+rVV10": 5.5, "PBEsol": 5.52, "RPBE": 4.03}, "the_methods": "agree that it costs energy", "spread_eV": 1.5, "spread_%_of_r²SCAN's": 28.6, "moments_in_r²SCAN_μB": {"free Cu": 1, "the slab that is left": 0.0}}, "trials_in_r²SCAN": [{"kick_eV": 5.358, "outcome": "Cu comes clear, but would fall back", "after_fs": 219, "steps_calculated": 134, "highest_rise_Å": 3.98, "kinetic_energy_along_the_normal_eV": 0.07, "binding_that_remains_eV": 0.15, "spare_eV": -0.14, "gained_by_changes_of_spin_state_eV": 0.04, "drift_of_the_total_energy_%_of_the_kick": 1.2}, {"kick_eV": 5.653, "outcome": "Cu leaves", "after_fs": 179, "steps_calculated": 110, "highest_rise_Å": 4.06, "kinetic_energy_along_the_normal_eV": 0.34, "binding_that_remains_eV": 0.15, "spare_eV": 0.16, "gained_by_changes_of_spin_state_eV": 0.04, "drift_of_the_total_energy_%_of_the_kick": 0.5}, {"kick_eV": 7.633, "outcome": "Cu leaves", "after_fs": 116, "steps_calculated": 65, "highest_rise_Å": 4.18, "kinetic_energy_along_the_normal_eV": 2.42, "binding_that_remains_eV": 0.12, "spare_eV": 2.24, "gained_by_changes_of_spin_state_eV": 0.03, "drift_of_the_total_energy_%_of_the_kick": 0.8}], "the_slowest_flight_that_left": {"about": "In r²SCAN, after the kick of 5.653 eV. The rise, the kinetic energy and the pull are along the normal, for the centre of mass of the kicked atoms with any ligands that hung on them, less any that have broken away. Their moment is that within the PAW spheres, which hold only part of it.", "columns": ["fs", "rise_Å", "kinetic_energy_eV", "the_cell's_potential_energy_eV", "pull_back_eV_per_Å", "moment_μB"], "rows": [[13.95, 0.57, 5.31, 0.28, 0.98, 0.0], [24.95, 1.0, 4.86, 0.78, 1.26, 0.0], [40.35, 1.57, 3.96, 1.66, 1.81, 0.0], [55.75, 2.07, 2.92, 2.65, 2.33, 0.0], [73.35, 2.53, 1.82, 3.68, 2.1, 0.0], [97.55, 3.02, 0.99, 4.56, 1.47, 0.0], [130.55, 3.51, 0.55, 4.97, 0.61, 0.24], [174.55, 4.01, 0.35, 5.15, 0.27, 0.3]], "hardest_pull_eV_per_Å": 2.4, "at_a_rise_of_Å": 2.37, "as_Cu_comes_clear": {"angle_from_the_normal_deg": 1, "kinetic_energy_of_its_sideways_motion_eV": 0.0, "kinetic_energy_of_the_slab_eV": 0.2, "largest_move_of_an_atom_of_the_slab_Å": 0.24}}, "least_energy_of_a_particle_that_could_give_the_kick": {"about": "By the kinematics of one elastic head-on collision, from the r²SCAN threshold. They hold only for one direct hit from behind the atom, as by an electron that has crossed a thin foil, and aren't thresholds for a plasma's ions.", "an_ion_eV": {"He": 24.7, "Ne": 7.51, "Ar": 5.8, "Kr": 5.6, "Xe": 6.25}, "an_electron_keV": 140.0}, "tests_of_the_method": {"The frozen removal energy in r²SCAN on a shifted 4×4 mesh": {"eV": 5.2, "difference_eV": -0.04, "difference_%": -0.7}}, "structure": {"about": "In Å, with atoms counted from 0.", "cell": [[8.721, 0.0, 0.0], [-4.36, 7.553, 0.0], [0.0, 0.0, 23.2]], "symbols": ["Cu", "Cu", "Cu", "Cu", "Cu", "Cu", "Cu", "Cu", "Cu", "Cu", "Cu", "Cu", "Cu", "Cu", "Cu", "Cu", "Cu", "Cu", "Cu", "Cu", "Cu", "Cu", "Cu", "Cu", "Cu", "Cu", "Cu", "Cu", "Cu", "Cu", "Cu", "Cu", "Cu", "Cu", "Cu", "Cu", "Cu", "Cu", "Cu", "Cu", "Cu", "Cu", "Cu", "Cu", "Cu", "Cu", "Cu", "Cu", "Cu", "Cu", "Cu", "Cu", "Cu", "Cu", "Cu", "Cu", "Cu", "Cu", "Cu", "Cu", "H", "H", "H", "H", "H", "H", "H", "H", "H"], "positions": [[-1.454, 2.518, 2.0], [-1.454, 5.035, 2.0], [-3.634, 6.294, 2.0], [0.727, 1.259, 2.0], [0.727, 3.776, 2.0], [2.907, 0.0, 2.0], [2.907, 2.518, 2.0], [2.907, 5.035, 2.0], [0.727, 6.294, 2.0], [5.087, 1.259, 2.0], [5.087, 3.776, 2.0], [7.267, 0.0, 2.0], [-0.727, 1.259, 4.056], [-0.727, 3.776, 4.056], [-2.907, 5.035, 4.056], [1.454, 0.0, 4.056], [1.454, 2.518, 4.056], [-0.727, 6.294, 4.056], [3.634, 1.259, 4.056], [3.634, 3.776, 4.056], [1.454, 5.035, 4.056], [5.814, 0.0, 4.056], [5.814, 2.518, 4.056], [3.634, 6.294, 4.056], [-0.004, 0.001, 6.108], [-0.007, 2.509, 6.109], [-2.181, 3.776, 6.118], [-2.178, 6.29, 6.11], [2.178, 1.253, 6.116], [-0.005, 5.035, 6.111], [4.356, -0.007, 6.109], [4.355, 2.517, 6.11], [2.183, 3.773, 6.108], [2.176, 6.289, 6.115], [6.542, 1.254, 6.11], [4.356, 5.025, 6.109], [-3.629, 6.29, 8.136], [0.724, 1.262, 8.198], [-1.461, 2.509, 8.197], [-1.453, 5.037, 8.202], [2.906, -0.01, 8.205], [0.72, 3.779, 8.137], [0.718, 6.289, 8.205], [5.078, 1.244, 8.139], [2.899, 2.518, 8.198], [2.91, 5.035, 8.198], [7.271, -0.006, 8.198], [5.083, 3.766, 8.197], [-2.89, 4.996, 10.256], [1.469, 0.03, 10.252], [-0.73, 1.258, 10.428], [-0.777, 3.773, 10.256], [-0.729, 6.291, 10.443], [1.408, 2.59, 10.263], [1.47, 5.065, 10.252], [5.836, -0.042, 10.254], [3.581, 1.258, 10.254], [3.633, 3.774, 10.429], [3.717, 6.292, 10.263], [5.768, 2.441, 10.26], [-0.018, 2.587, 11.202], [6.482, 1.207, 11.195], [0.063, -0.025, 11.198], [-4.296, 5.055, 11.203], [0.825, 6.286, 11.23], [2.124, 3.819, 11.198], [4.342, 2.442, 11.195], [-1.507, 4.947, 11.233], [2.849, 0.081, 11.231]], "held_atoms": [0, 1, 2, 3, 4, 5, 6, 7, 8, 9, 10, 11, 12, 13, 14, 15, 16, 17, 18, 19, 20, 21, 22, 23], "kicked_atoms": [52], "direction_of_the_kick": [0, 0, 1], "moves_of_over_0.2_Å_by_the_end_of_the_trial_at_5.653_eV": {"Cu 52": [0.0, 0.0, 4.06], "Cu 54": [0.02, -0.01, 0.2], "Cu 55": [0.01, 0.0, 0.21], "Cu 56": [0.0, 0.01, 0.21], "H 64": [0.15, -0.02, 0.17], "H 68": [-0.09, 0.13, 0.18]}}, "run_times": ["r²SCAN relaxation in VASP (69 atoms): 2,457 s on 32 vCPUs (Intel Xeon).", "single point in VASP (r²SCAN), 7 runs (68 to 69 atoms): 345 to 1,318 s each on 32 vCPUs (AMD EPYC, Intel Xeon).", "single points of a free atom or molecule in VASP, in several spin states (r²SCAN) (1 atoms): 79 s on 16 vCPUs (AMD EPYC).", "a leg of a r²SCAN trajectory in VASP, 8 runs (69 atoms): 3,020 to 5,552 s each on 32 vCPUs (AMD EPYC, Intel Xeon).", "single points in VASP (r²SCAN, r²SCAN+rVV10, PBEsol, RPBE), 2 runs (68 to 69 atoms): 440 to 454 s each on 32 vCPUs (AMD EPYC).", "single points of a free atom or molecule in VASP, in several spin states (r²SCAN, r²SCAN+rVV10, PBEsol, RPBE) (1 atoms): 105 s on 16 vCPUs (AMD EPYC).", "r²SCAN single point in VASP, with Bader's charges by critic2 (69 atoms): 338 s on 32 vCPUs (AMD EPYC)."]}